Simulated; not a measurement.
{"formula": "Mn4P6ON12", "space_group": "I-43m", "property": "lattice thermal conductivity", "of": {"temperature_K": 300}, "method": {"name": "the phonons' Boltzmann equation with three-phonon, four-phonon and isotope scattering but none by spins, and wave-like tunnelling between branches, on forces from r²SCAN", "program": "The DFT code, phono3py 4.13 and FourPhonon 1.3, with our own scripts for the force constants and the isotopes' scattering", "known_error": "In our test of r²SCAN near 300 K on 44 crystals that are bonded in three dimensions, it lay typically 13% above single crystals' measured values and 50% above polycrystals', and one in ten was off by a factor of 2. None of those was a metal or a magnet, or held hydrogen. Our tests used an earlier version of our scripts."}, "notes": ["The conductivity is a mean over directions, for the perfect lattice as it is at 0 K, whether or not that survives to this temperature.", "The force constants were fitted to the forces in 48 randomly displaced supercells, with Born charges found by perturbation theory with PBEsol+U, on the crystal as relaxed in that, with a U of 3.9 eV on Mn.", "The strongest bonds set the cubic forces' share, which says little of a loosely held atom.", "The carriers' medians are weighted by the heat that each mode carries, and that of the free path needn't be the product of the other two. These medians follow whichever modes still carry the heat, so more scattering can raise them.", "Branches are counted from the lowest at each wavevector.", "The phonons' mesh has 343 wavevectors, and a listed mode's share of the heat is that of all its equivalent wavevectors together. The modes nearest Γ also stand for the longer waves that the mesh misses, so their shares, and those of the lowest frequencies, depend on the mesh.", "Tunnelling between branches is in the conductivity, and is left out of the shares of the heat and of the medians.", "The crystal is taken as perfectly ordered, and any mixing of its elements on one kind of site, as in a solid solution, would usually lower the conductivity, and greatly if their masses differ widely.", "The heat capacity and the diffusivity too are the vibrations' alone.", "Wavevectors q are in the reciprocal axes of the conventional cell.", "The remaining notes are on the crystal's structure and ground state.", "r²SCAN can choose the wrong magnetic order, or give one to a crystal that really has none."], "caution": "The crystal's structure or ground state is in some doubt; see the notes after the results.", "structure": {"cell": {"a": 8.143}, "sites": [["Mn", "8c", 0.1473, 0.1473, 0.1473], ["P", "12d", 0.25, 0.5, 0], ["O", "2a", 0, 0, 0], ["N", "24g", 0.1398, 0.1398, 0.4082]], "relaxed_in": "r²SCAN", "starting_structure": "a guess, made by putting other elements into another crystal's structure, and relaxing or resizing it with learned potentials"}, "values": {"conductivity_W_per_m_K": 30, "isotopically_pure_conductivity_W_per_m_K": 30, "conductivity_in_100_nm_grains_W_per_m_K": 8.9, "frequency_below_which_heat_is_carried_in_100_nm_grains_cm-1": {"50%": 97, "90%": 409}, "percent_of_heat_by_the_lowest_three_branches_in_100_nm_grains": 71, "lattice_thermal_diffusivity_mm2_per_s": 14, "isochoric_heat_capacity_MJ_per_m3_K": 2.12, "heat_carriers": {"median_free_path_nm": null, "median_speed_km_per_s": 4.2, "median_lifetime_ps": null, "percent_of_heat_capacity_that_carries_half_the_heat": null}, "frequency_below_which_heat_is_carried_cm-1": {"50%": 64, "90%": 126}, "percent_of_heat_by_frequency_cm-1": {"0 to 50": 28, "50 to 100": 53, "100 to 150": 10, "150 to 200": 1, "200 to 250": 2, "250 to 300": 1, "over 300": 5}, "percent_of_heat_by_branch": {"1": 34, "2": 38, "3": 19, "4": 0, "5": 0, "6": 0, "7 to 69": 8}, "modes_that_carry_the_most_heat": [{"branch": 2, "at": "q = (1/7, 1/7, 0)", "equivalent_wavevectors": 12, "frequency_cm-1": 41, "speed_km_per_s": 4.8, "lifetime_ps": null, "percent_of_heat": null}, {"branch": 3, "at": "q = (1/7, 1/7, 0)", "equivalent_wavevectors": 12, "frequency_cm-1": 70, "speed_km_per_s": 8.3, "lifetime_ps": null, "percent_of_heat": null}, {"branch": 1, "at": "q = (1/7, 1/7, 0)", "equivalent_wavevectors": 12, "frequency_cm-1": 33, "speed_km_per_s": 3.9, "lifetime_ps": null, "percent_of_heat": null}, {"branch": 2, "at": "q = (2/7, 1/7, 1/7)", "equivalent_wavevectors": 24, "frequency_cm-1": 64, "speed_km_per_s": 4.2, "lifetime_ps": null, "percent_of_heat": null}, {"branch": 1, "at": "q = (2/7, 1/7, 1/7)", "equivalent_wavevectors": 24, "frequency_cm-1": 60, "speed_km_per_s": 3.9, "lifetime_ps": null, "percent_of_heat": null}, {"branch": 3, "at": "q = (2/7, 1/7, 1/7)", "equivalent_wavevectors": 24, "frequency_cm-1": 118, "speed_km_per_s": 7.2, "lifetime_ps": null, "percent_of_heat": null}, {"branch": 1, "at": "q = (3/7, 1/7, 0)", "equivalent_wavevectors": 24, "frequency_cm-1": 80, "speed_km_per_s": 4.1, "lifetime_ps": null, "percent_of_heat": null}, {"branch": 1, "at": "q = (3/7, 2/7, 1/7)", "equivalent_wavevectors": 48, "frequency_cm-1": 84, "speed_km_per_s": 3.2, "lifetime_ps": null, "percent_of_heat": null}], "heat_capacity_weighted_anharmonic_linewidth_percent_of_frequency": 0.85, "cubic_forces_at_classical_thermal_displacements_percent_of_harmonic": 11, "four_phonon_percent_of_heat_carrying_phonons_scattering": 4, "tunnelling_percent_of_conductivity": 1}, "ground_state": {"method": "r²SCAN", "program": "dft", "energy_above_hull_meV_per_atom": 0, "magnetic_order": "antiferromagnetic"}, "notes_on_the_results": {"notes": ["The isotopes' scattering is by Tamura's formula, with each atom's density of modes from our own sum over 14,492 wavevectors, in place of phono3py's widths.", "The forces are those of the antiferromagnetic state that was calculated, at 0 K. Its spins then have less symmetry than the crystal, so the fit averages the force constants over their domains, and misses the harmonic forces by 1.5%. Heat that the spins carry is left out, and so is their scattering of phonons. That scattering would lower the lattice's part, above all where the spins are disordered. In our test at 300 K, MnF₂, MnO and MnTe, and NiO and Fe₂O₃ with a U, came out at 0.7 to 1.4 times their measured conductivities, but Cr₂O₃ at 3.4 times.", "The conductivity may not be converged, since the mesh of phonons has only 343 wavevectors.", "In a piezoelectric crystal single modes' lifetimes are sensitive to the dynamical quadrupoles, which are left out. So the listed modes have no lifetimes or shares of the heat, and only the speed is given for the carriers.", "The conductivity would be 5% higher without four-phonon scattering, and 1% lower in the relaxation-time approximation.", "Our own correction for the longest sound waves, which phono3py's mesh samples poorly, gives 21% of the conductivity.", "The grains' walls are taken to scatter every phonon. The conductivity in grains includes 0.42 W/(m K) of tunnelling, which was calculated again with the walls' scattering added to the modes' widths.", "By the fitted force constants, the lowest optical mode at Γ is 131 cm⁻¹, with 80% of its kinetic energy on Mn and 12% on N; and the lowest mode of the waves that double the cell, at N, is 92 cm⁻¹, with 50% of its kinetic energy on Mn, 27% on P and 23% on N. A mode can be low because its atoms are heavy, so these shares needn't show which atom is held most loosely.", "A separate calculation of its harmonic spectrum, by frozen waves, found no imaginary mode at its own wavevectors.", "The remaining notes are on the crystal's structure and ground state.", "In its magnetic order, a distortion strains the crystal by up to 0.4% and shifts atoms by up to 0.02 Å, which is averaged out in the structure that is given.", "Without a U, the gap in r²SCAN of a compound with moments on an open d shell can be several times too narrow."]}, "run_times": {"this_property": ["Drawing of randomly displaced supercells: 3 s on 4 vCPUs (AMD EPYC).", "r²SCAN single point, 52 runs (spin-polarised): from 11 s (69 atoms, 4 k-points) to 56 s (115 atoms, 9 k-points) on 16 vCPUs, summing to 20 min.", "PBEsol+U single point (23 atoms, 32 k-points, spin-polarised): 17 s on 4 vCPUs (AMD EPYC).", "PBEsol+U single point (23 atoms, 192 k-points, spin-polarised): 21 s on 16 vCPUs (AMD EPYC).", "PBEsol+U relaxation (23 atoms, 32 k-points, spin-polarised, 5 steps): 13 s on 16 vCPUs (AMD EPYC).", "PBEsol+U single point with band energies, 2 runs (23 atoms, 192 k-points, spin-polarised): 25 s (bands at 26 k-points) and 33 s (bands at 52 k-points) on 16 vCPUs (AMD EPYC).", "PBEsol+U DFPT permittivity and Born charges with their ground state (23 atoms, 32 k-points, further k-points of its own for the field's response, spin-polarised): 40 s on 16 vCPUs (AMD EPYC).", "phono3py and FourPhonon, phonon Boltzmann transport with three-phonon scattering and randomly sampled four-phonon processes, after a fit of force constants to given forces (23 atoms, 343 three-phonon q-points): 4.2 min on 16 vCPUs (AMD EPYC).", "Together these used 7.0 vCPU-hours."]}}